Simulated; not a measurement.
{"formula": "MgHgSe2", "space_group": "P1", "property": "spin–orbit splittings at the band edges", "method": {"name": "r²SCAN with spin–orbit coupling", "program": "dft", "known_error": "In our tests on 11 semiconductors with no atom heavier than tellurium, r²SCAN's split-off energies were typically 5% under the measured ones (in Carrier and Wei, arXiv:cond-mat/0403409), while its gaps are usually too narrow, and its spin splittings have had only one test against measurement (Sakano et al., arXiv:1205.3005)."}, "notes": ["The bands, and so the gap, were made self-consistent with spin–orbit coupling, with no atom moved.", "Coordinates of k are in the reciprocal axes of the conventional cell.", "The remaining notes are on the crystal's structure and ground state.", "The gap in r²SCAN+rVV10 is typically 20 to 30% too narrow, by our tests."], "caution": "The crystal's structure or ground state is in some doubt; see the notes after the results.", "structure": {"cell": {"a": 4.01, "b": 6.651, "c": 8.079, "alpha": 89.31, "beta": 77.07, "gamma": 87.2}, "sites": [["Mg", "1a", 0, 0, 0], ["Mg", "1a", 0.3419, 0.4776, 0.3008], ["Hg", "1a", 0.7243, 0.5425, 0.8002], ["Hg", "1a", 0.8851, 0.0084, 0.5221], ["Se", "1a", 0.2392, 0.6873, 0.576], ["Se", "1a", 0.4834, 0.7513, 0.0763], ["Se", "1a", 0.5816, 0.1691, 0.8182], ["Se", "1a", 0.8788, 0.2402, 0.2658]], "relaxed_in": "r²SCAN+rVV10", "starting_structure": "a calculated one from the Alexandria database"}, "values": {"r²SCAN_gap_without_the_coupling_eV": 1.36, "r²SCAN_gap_with_the_coupling_eV": 1.31, "valence_top_at": "near k = (0, 0.02, 0.04)", "conduction_bottom_at": "Γ", "valence_spin_splitting_meV": 33, "valence_spin_splitting_coefficient_α_eV_Å": 0.57, "conduction_spin_splitting_meV": 0, "conduction_spin_splitting_coefficient_α_eV_Å": 0.23}, "ground_state": {"method": "r²SCAN+rVV10", "program": "dft", "energy_above_hull_meV_per_atom": 69, "magnetic_order": "none"}, "notes_on_the_results": {"notes": ["Without the coupling, neither edge is a threefold level that lies clear of the other bands, so no split-off energy is given.", "Spins at the valence edge: the band's two branches lie 33 meV apart. The edge lies 0.039 Å⁻¹ from Γ, where time reversal makes them meet, and 5.3 meV higher than the band there. Near Γ they part by 2αk, with a linear coefficient α of 0.57 eV Å roughly along [1 0 −1], 0.20 roughly along [1 −2 0], and next to nothing at right angles to both. The edge's offset is partly in a direction with less splitting, and parts the levels only as 0.030 Å⁻¹ would at the largest α. The spins keep mostly to one axis, roughly along [2 3 1]. Their component along it makes up 95% of their squared length, with each direction of k weighted by its splitting squared. But the spin–orbit field that splits the branches keeps less to one axis than the spins do, since they follow it more fully along some axes than along others. The field's share, which is the largest α² over the sum of α² along α's three principal axes, is 89%, and counts as the overall share. Rashba's pattern makes up 62% of the spins' squared length, with the same weights.", "Spins at the conduction edge: the band's two branches lie within 1 meV of each other. Near Γ they part by 2αk, with a linear coefficient α of 0.23 eV Å roughly across [3 −1 0] and 0.11 along it. The spins mix Rashba's pattern with Dresselhaus's. Their component along any one axis makes up at most 51% of their squared length, with each direction of k weighted by its splitting squared. Rashba's pattern makes up 70% of the spins' squared length, with the same weights.", "The remaining notes are on the crystal's structure and ground state.", "Another structure of this formula, one from Alexandria in space group Pmn2_1, lies 34 meV per atom below the crystal."]}, "run_times": {"this_property": ["r²SCAN single point (8 atoms, 48 k-points): 13 s on 4 vCPUs (AMD EPYC).", "r²SCAN single point (8 atoms, 192 k-points): 10 s on 16 vCPUs (AMD EPYC).", "r²SCAN single point with band energies (8 atoms, 48 k-points, bands at 132 k-points): 12 s on 16 vCPUs (AMD EPYC).", "r²SCAN single point with band energies (8 atoms, 48 k-points, bands at 7 k-points): 8 s on 4 vCPUs (AMD EPYC).", "r²SCAN+SOC single point with band energies (8 atoms, 48 k-points, with a search for the band edges over many further k-points): 35 s on 16 vCPUs (AMD EPYC).", "Together these used 17 vCPU-minutes."]}}